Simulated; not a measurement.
{"material": "amorphous SiO₂/largely crystalline HfO₂ with an oxide layer of 75% Al and 25% P", "family": "dipole layers between amorphous silica and largely crystalline hafnia", "design": {"dopant": "Al", "codopant": "P", "share": 25}, "added_cations_1e14_per_cm2": {"Al": 5.44, "P": 1.81}, "method": "Learned potentials made this structure. NEP89 quenched the two films, and PET-MAD relaxed them, and then, with every mass set to 25 u, melted the middle of the stack at 5000 K, held it at 3200 K for 4.5 ps, cooled it to 1400 K in 9 ps and then to 100 K, and relaxed it. r²SCAN at 500 eV (PAW, Γ point, dipole correction) then relaxed it for up to 12 steps, towards 0.12 eV/Å. Atoms tagged 0 stayed where the potentials put them, and those tagged 2 moved as one body. The undoped stacks' and crystalline oxides' values were calculated beforehand in the DFT code, with the same PAW files. A threshold shift is the vacuum step of a blank, which is the same stack with a layer of HfO₂, less this stack's. In trials with P alone, no chain of bonds joined the silica to the hafnia in 3 of 16 cells. The shift of such a cell is that of two separate faces with the oxide between them, and not of a bonded gate stack.", "check_against_measurements": "This method missed its check: for six elements, differences between mean shifts were 0.32 V off, where 0.25 was allowed and predicting no change gives 0.44. That supports a large change's direction, and not its size. The other quantities are unchecked. Measured with Al alone, in other stacks: +40 mV for each 10¹⁴/cm² (Suarez-Segovia et al., IEEE Electron Device Letters), and +0.12 V for 0.56 nm of its oxide (Zheng et al., IEEE Transactions on Electron Devices, 2022). No measured shift was compared for P.", "limits": "There is no silicon channel, gate metal or fixed charge, and the layer was put at the interface by hand. The potentials have no explicit long-range electrostatics. PET-MAD's energies favour large dipoles more than r²SCAN's do, so it probably exaggerates differences between layers. The slab's free faces can set its gap. The melt's height is fixed by an assumed volume for each oxide, which the added thickness mostly repeats.", "note": "This is one small glass. Its step scatters from glass to glass by 0.6 to 1.2 V, depending on the layer, so only the mean of many is a prediction. A state's shares are as the DFT code divides it among the atoms, and another division would give other shares.", "zero_of_the_shifts": "The blank only adds HfO₂ to HfO₂, which should shift nothing, yet its vacuum step lies 0.26 ± 0.05 V from that of the stack with no layer, for an unknown cause. So the zero of these shifts is unsure by about that much, and those from the blank were mostly more negative than the measured ones.", "threshold_shift_of_all_cells_V": {"mean": 0.041, "standard_error": 0.094, "cells": 127, "mean_from_the_stack_with_no_layer": 0.302}, "r2SCAN": {"vacuum_step_hafnia_less_silica_eV": -2.718, "slab_gap_eV": 3.732, "highest_filled_state_shares": {"O": 0.95, "Si": 0.02, "Hf": 0.02, "Al": 0.01, "P": 0.0}, "lowest_empty_state_shares": {"O": 0.39, "Si": 0.0, "Hf": 0.61, "Al": 0.0, "P": 0.0}, "threshold_shift_V": 1.028, "largest_force_left_eV_per_angstrom": 0.098, "dopants": {"Al": {"effective_coordination_number": 4.28, "oxygen_bond_angstrom": 1.81, "share_of_its_oxygens_on_Si": 0.38, "share_of_its_oxygens_on_Hf": 0.67}, "P": {"effective_coordination_number": 3.87, "oxygen_bond_angstrom": 1.54, "share_of_its_oxygens_on_Si": 0.12, "share_of_its_oxygens_on_Hf": 0.88}}, "Si_O_Si_bridges": 43, "oxygens_on_one_Si": 10, "O_O_bonds": 0}, "structure_from_the_learned_potentials": {"cell_angstrom": [10.5, 10.5, 29.0], "elements": "O O O O O O O O O Si O O Si Si O Si Si Si O O O O O O O Si O O O O O Si O O O O O O O O O O Si Si Si O Si O O O Si O O O Si Si O O Si Si Si O Si O Si Si O O Si O Si Si O Hf O O O O O O O Hf Hf O O O Hf Hf O Hf O O O Hf Hf O Hf O O O Hf O O O O O O Hf O O O O Hf O O Hf O Hf Hf O O O O Hf O Hf O O O O O Hf O Hf Hf O Hf Hf O Hf O Hf O O Al O O O O O O Al P Al Al O O O O O Al P O Al O O", "tags": "1001000100101011101011011101100011011110001100100000001011101111101100002221211212211121211222111111121212112122211111221221121112222212212221221111111111111111111111", "positions_angstrom": [[2.089, 2.513, 10.189], [7.977, 2.748, 6.932], [0.426, 9.484, 7.515], [3.601, 8.775, 15.456], [2.584, 2.646, 5.805], [4.185, 0.449, 6.266], [9.515, 9.741, 5.328], [1.478, 5.69, 9.889], [2.039, 4.202, 7.831], [7.746, 1.691, 8.128], [2.4, 9.436, 12.395], [6.371, 1.012, 7.671], [2.426, 1.086, 9.522], [0.568, 9.525, 5.888], [7.178, 6.036, 12.765], [5.37, 5.249, 9.804], [1.477, 5.729, 11.507], [9.56, 9.828, 8.302], [6.203, 10.271, 10.433], [1.297, 8.131, 5.391], [8.46, 6.048, 10.285], [3.96, 0.65, 9.74], [8.597, 4.931, 5.691], [7.968, 8.236, 11.654], [7.456, 2.034, 9.702], [2.027, 2.664, 11.814], [0.085, 3.268, 6.303], [9.06, 7.234, 14.401], [5.986, 6.646, 10.466], [8.351, 9.051, 7.547], [9.152, 0.88, 8.132], [5.559, 10.349, 6.924], [3.444, 2.39, 12.44], [0.194, 6.362, 12.333], [2.138, 6.81, 7.567], [1.442, 10.491, 10.219], [10.351, 9.504, 12.195], [8.317, 0.4, 11.607], [1.568, 4.208, 12.094], [9.245, 4.48, 8.275], [2.243, 1.184, 7.957], [7.773, 6.522, 7.642], [10.479, 6.529, 13.925], [3.374, 8.224, 11.894], [9.147, 3.828, 6.766], [1.614, 5.299, 5.508], [7.382, 6.742, 11.324], [8.038, 7.598, 5.305], [1.598, 0.23, 5.555], [6.657, 4.666, 8.902], [1.607, 3.85, 6.313], [4.051, 5.562, 8.825], [10.165, 6.702, 6.671], [6.602, 9.758, 5.784], [6.995, 1.102, 10.978], [1.216, 6.734, 6.232], [1.091, 1.408, 12.361], [4.491, 8.003, 13.022], [4.854, 9.796, 9.691], [2.69, 1.112, 6.388], [4.896, 8.719, 14.406], [2.676, 6.765, 11.83], [8.977, 9.457, 11.321], [4.028, 8.638, 10.467], [1.184, 10.357, 11.834], [8.066, 5.465, 8.822], [4.986, 4.289, 11.034], [9.494, 9.294, 9.798], [8.619, 6.443, 6.269], [5.19, 9.317, 8.156], [2.451, 5.576, 8.579], [8.099, 9.102, 5.935], [5.749, 3.981, 21.877], [4.279, 7.481, 23.265], [2.983, 2.234, 23.64], [1.674, 2.33, 20.022], [5.426, 9.231, 23.69], [2.346, 5.713, 19.933], [2.539, 3.209, 17.707], [8.278, 3.982, 21.687], [9.635, 2.483, 19.24], [6.865, 5.731, 22.168], [1.615, 2.234, 22.165], [7.219, 2.18, 20.046], [7.407, 9.312, 19.977], [5.03, 3.246, 14.207], [1.616, 9.233, 22.162], [8.99, 7.471, 16.539], [0.177, 2.231, 23.691], [0.774, 1.943, 18.085], [8.614, 9.441, 16.097], [2.984, 9.236, 23.637], [2.982, 5.737, 23.639], [4.279, 0.481, 23.267], [3.05, 3.822, 19.554], [7.185, 5.829, 20.034], [8.577, 4.167, 19.63], [2.448, 0.512, 18.239], [10.447, 6.006, 16.756], [0.107, 3.518, 16.739], [5.515, 1.439, 14.982], [3.029, 7.483, 21.68], [10.445, 0.136, 18.96], [5.424, 5.73, 23.69], [7.431, 7.55, 17.968], [8.233, 5.734, 23.644], [4.305, 1.965, 19.708], [3.674, 3.617, 15.926], [0.499, 3.983, 21.878], [1.812, 9.08, 19.992], [0.5, 7.483, 21.877], [0.177, 9.233, 23.69], [9.53, 7.482, 23.27], [7.591, 0.371, 17.877], [3.456, 1.449, 15.584], [3.145, 7.546, 19.485], [4.935, 7.291, 18.456], [8.663, 0.643, 19.631], [4.278, 3.98, 23.268], [8.279, 0.482, 21.686], [1.44, 9.693, 16.509], [8.235, 2.234, 23.645], [8.28, 7.481, 21.686], [6.131, 5.752, 17.602], [9.744, 5.71, 19.605], [6.866, 2.233, 22.17], [7.548, 6.026, 16.032], [4.399, 9.468, 19.724], [5.27, 10.245, 14.09], [3.029, 0.483, 21.681], [5.751, 0.483, 21.878], [9.532, 0.481, 23.269], [0.5, 0.482, 21.874], [1.614, 5.734, 22.164], [8.618, 7.338, 19.664], [5.426, 2.232, 23.695], [6.867, 9.232, 22.167], [5.827, 2.688, 18.614], [5.753, 7.482, 21.877], [9.529, 3.982, 23.272], [8.234, 9.235, 23.643], [5.88, 9.116, 18.422], [3.026, 3.983, 21.683], [0.176, 5.733, 23.692], [0.974, 9.258, 18.306], [1.12, 7.349, 14.716], [9.925, 8.187, 18.297], [6.248, 1.944, 12.12], [4.942, 10.239, 17.139], [4.899, 4.42, 18.93], [7.327, 4.088, 18.071], [3.327, 0.446, 19.819], [8.418, 0.416, 16.468], [4.988, 3.14, 12.342], [3.184, 10.494, 16.589], [10.358, 4.96, 14.549], [6.155, 7.88, 14.953], [7.487, 1.12, 15.495], [4.752, 5.214, 16.349], [5.365, 2.542, 16.751], [2.05, 8.105, 15.97], [0.486, 4.776, 15.984], [2.159, 7.75, 17.77], [7.28, 6.672, 14.359], [9.706, 1.148, 16.716], [2.003, 4.789, 15.685]]}, "structure_after_r2SCAN": {"cell_angstrom": [10.5, 10.5, 29.0], "elements": "O O O O O O O O O Si O O Si Si O Si Si Si O O O O O O O Si O O O O O Si O O O O O O O O O O Si Si Si O Si O O O Si O O O Si Si O O Si Si Si O Si O Si Si O O Si O Si Si O Hf O O O O O O O Hf Hf O O O Hf Hf O Hf O O O Hf Hf O Hf O O O Hf O O O O O O Hf O O O O Hf O O Hf O Hf Hf O O O O Hf O Hf O O O O O Hf O Hf Hf O Hf Hf O Hf O Hf O O Al O O O O O O Al P Al Al O O O O O Al P O Al O O", "tags": "1001000100101011101011011101100011011110001100100000001011101111101100002221211212211121211222111111121212112122211111221221121112222212212221221111111111111111111111", "positions_angstrom": [[2.18, 2.48, 10.229], [7.977, 2.748, 6.932], [0.426, 9.484, 7.515], [4.158, 9.006, 15.258], [2.584, 2.646, 5.805], [4.185, 0.449, 6.266], [9.515, 9.741, 5.328], [1.587, 5.69, 9.934], [2.039, 4.202, 7.831], [7.746, 1.691, 8.128], [2.529, 9.305, 12.404], [6.371, 1.012, 7.671], [2.487, 1.07, 9.513], [0.568, 9.525, 5.888], [7.425, 6.0, 12.737], [5.386, 5.294, 9.762], [1.795, 5.682, 11.52], [9.56, 9.828, 8.302], [6.247, 10.29, 10.478], [1.297, 8.131, 5.391], [8.525, 6.066, 10.25], [4.035, 0.675, 9.709], [8.597, 4.931, 5.691], [8.058, 8.245, 11.665], [7.471, 2.034, 9.716], [2.232, 2.601, 11.85], [0.085, 3.268, 6.303], [9.493, 7.37, 14.208], [6.05, 6.643, 10.493], [8.351, 9.051, 7.547], [9.152, 0.88, 8.132], [5.559, 10.349, 6.924], [3.68, 2.319, 12.42], [0.571, 6.467, 12.264], [2.138, 6.81, 7.567], [1.556, 10.448, 10.241], [10.468, 9.499, 12.202], [8.423, 0.397, 11.615], [1.839, 4.175, 12.132], [9.245, 4.48, 8.275], [2.243, 1.184, 7.957], [7.773, 6.522, 7.642], [10.929, 6.691, 13.832], [3.605, 8.186, 11.877], [9.147, 3.828, 6.766], [1.614, 5.299, 5.508], [7.48, 6.746, 11.307], [8.038, 7.598, 5.305], [1.598, 0.23, 5.555], [6.657, 4.666, 8.902], [1.607, 3.85, 6.313], [4.051, 5.562, 8.825], [10.165, 6.702, 6.671], [6.602, 9.758, 5.784], [7.099, 1.083, 10.992], [1.216, 6.734, 6.232], [1.325, 1.334, 12.432], [4.838, 8.127, 12.903], [4.918, 9.822, 9.681], [2.69, 1.112, 6.388], [5.437, 8.848, 14.212], [3.059, 6.653, 11.853], [9.091, 9.451, 11.332], [4.113, 8.634, 10.417], [1.344, 10.293, 11.856], [8.066, 5.465, 8.822], [4.998, 4.293, 10.941], [9.553, 9.295, 9.8], [8.619, 6.443, 6.269], [5.19, 9.317, 8.156], [2.451, 5.576, 8.579], [8.099, 9.102, 5.935], [6.711, 4.159, 21.632], [5.242, 7.66, 23.02], [3.946, 2.413, 23.395], [2.666, 2.416, 19.807], [6.388, 9.409, 23.445], [3.277, 5.859, 19.697], [3.326, 3.386, 17.52], [9.241, 4.161, 21.442], [10.57, 2.665, 19.088], [7.828, 5.909, 21.923], [2.577, 2.413, 21.92], [8.129, 2.398, 19.818], [8.293, 9.513, 19.728], [5.41, 3.545, 13.964], [2.578, 9.411, 21.918], [9.67, 7.673, 16.312], [1.139, 2.409, 23.446], [1.625, 2.095, 17.886], [9.142, 9.645, 15.991], [3.947, 9.414, 23.392], [3.945, 5.916, 23.394], [5.241, 0.66, 23.022], [4.015, 3.951, 19.311], [8.048, 5.978, 19.784], [9.453, 4.325, 19.364], [3.288, 0.653, 18.014], [11.053, 6.123, 16.688], [0.888, 3.648, 16.579], [6.152, 1.651, 14.54], [3.991, 7.661, 21.435], [11.269, 0.32, 18.765], [6.386, 5.909, 23.445], [8.216, 7.689, 17.79], [9.196, 5.912, 23.399], [5.26, 2.082, 19.372], [4.395, 3.855, 15.732], [1.461, 4.162, 21.633], [2.64, 9.252, 19.776], [1.462, 7.662, 21.632], [1.14, 9.411, 23.445], [10.492, 7.661, 23.025], [8.174, 0.764, 17.674], [4.215, 1.597, 15.362], [3.947, 7.718, 19.224], [5.73, 7.444, 18.272], [9.472, 0.834, 19.367], [5.24, 4.159, 23.023], [9.242, 0.661, 21.441], [2.093, 9.95, 16.344], [9.198, 2.413, 23.4], [9.243, 7.66, 21.441], [6.911, 5.87, 17.476], [10.61, 5.885, 19.428], [7.829, 2.412, 21.925], [8.203, 6.17, 15.881], [5.23, 9.634, 19.52], [5.924, 10.337, 13.901], [3.991, 0.662, 21.436], [6.713, 0.662, 21.633], [10.494, 0.66, 23.024], [1.463, 0.661, 21.629], [2.576, 5.913, 21.919], [9.486, 7.498, 19.421], [6.388, 2.41, 23.45], [7.829, 9.411, 21.922], [6.784, 2.701, 18.202], [6.715, 7.66, 21.632], [10.491, 4.16, 23.027], [9.197, 9.414, 23.398], [6.664, 9.276, 18.202], [3.989, 4.162, 21.439], [1.138, 5.912, 23.448], [1.761, 9.447, 18.116], [1.442, 7.623, 14.705], [10.701, 8.395, 18.039], [6.438, 1.974, 12.203], [5.679, 10.318, 16.928], [5.846, 4.454, 18.691], [8.209, 4.196, 17.805], [4.199, 0.65, 19.564], [9.022, 0.661, 16.235], [5.137, 3.21, 12.228], [3.947, 10.642, 16.352], [10.966, 5.138, 14.478], [6.632, 7.957, 14.792], [8.129, 1.302, 15.192], [5.47, 5.404, 16.242], [6.157, 2.746, 16.369], [2.609, 8.355, 15.781], [1.171, 4.963, 15.878], [2.895, 7.953, 17.543], [7.748, 6.742, 14.252], [10.319, 1.337, 16.546], [2.676, 5.072, 15.556]]}, "run_times": ["melt and quench of 2 cells with the learned potential PET-MAD, 64 runs (166 atoms): 2,057 to 5,194 s each on 4 vCPUs (AMD EPYC, Intel Xeon).", "r²SCAN relaxation, 127 runs (166 atoms): 99 to 726 s each on 16 vCPUs (AMD EPYC, Intel Xeon).", "HSE06 single point, 4 runs (166 atoms): 439 to 823 s each on 16 vCPUs (AMD EPYC, Intel Xeon)."]}